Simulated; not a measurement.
{"formula": "CsNaWBr6", "space_group": "P-31c", "property": "electric field gradients and quadrupole couplings", "method": {"name": "r²SCAN+U+rVV10 (U = 3 eV on W)", "program": "dft", "known_error": "In our tests on 74 crystals, none a known magnet or with a U, 83 quadrupole couplings lay typically 10% from the measured ones, but small ones can be far off, and in four salts with nearly degenerate d orbitals Fe's Mössbauer splittings were mostly 1.6 to 3 times too large."}, "notes": ["The gradients are for atoms at rest. Vzz is the tensor's principal value of largest size. A coupling is the size of eQVzz/h, for the isotope's tabulated quadrupole moment Q (Stone, IAEA, INDC(NDS)-0833, 2021).", "Spin–orbit coupling is left out, which can move the gradients at and beside W. In our tests it moved some heavy elements' by next to nothing, and Bi's in Bi₂Se₃ by over half.", "We haven't compared a gradient at W with measurement, so the known error doesn't cover it.", "The gradients are those of the magnetic state, whose order, uneven filling of the orbitals or slight distortion can give a site a gradient or an asymmetry that the structure's symmetry forbids. Where it makes a site's atoms differ, the largest is given. An NQR line leaves out the hyperfine field of that order, which would split it.", "The remaining notes are on the crystal's structure and ground state.", "The magnetic orders were compared without spin–orbit coupling, which is strong on W, and can change which is lowest.", "r²SCAN+U+rVV10 can choose the wrong magnetic order, or give one to a crystal that really has none."], "caution": "The crystal's structure or ground state is in some doubt; see the notes after the results.", "structure": {"cell": {"a": 7.12, "c": 15.782}, "sites": [["Cs", "2b", 0, 0, 0], ["Na", "2c", "1/3", "2/3", 0.25], ["W", "2d", "2/3", "1/3", 0.25], ["Br", "12i", 0.0372, 0.3781, 0.6558]], "relaxed_in": "r²SCAN+U+rVV10 (U = 3 eV on W)", "starting_structure": "a calculated one from the Alexandria database"}, "values": {"sites": {"Cs": {"Vzz_1e21_V_per_m2": -5.75, "asymmetry": 0.0, "isotope": "133Cs", "quadrupole_coupling_size_MHz": 0.477, "highest_NQR_line_MHz": 0.102}, "Na": {"Vzz_1e21_V_per_m2": 0.25, "asymmetry": 0.0, "isotope": "23Na", "quadrupole_coupling_size_MHz": 0.621, "highest_NQR_line_MHz": 0.31}, "W": {"Vzz_1e21_V_per_m2": 29.5, "asymmetry": 0.0}, "Br": {"Vzz_1e21_V_per_m2": 28.9, "asymmetry": 0.26, "Vzz_axis": "towards a neighbouring W", "isotope": "79Br", "quadrupole_coupling_size_MHz": 216, "highest_NQR_line_MHz": 109}}}, "ground_state": {"method": "r²SCAN+U+rVV10", "program": "dft", "energy_above_hull_meV_per_atom": 77, "magnetic_order": "ferromagnetic", "kind_of_order_is_decided_in_this_method": false}, "notes_on_the_results": {"notes": ["By Löwdin's projections, Br's p orbital along the axis of Vzz holds 1.64 electrons, and the two across it 1.89 each on average. These counts move charge from anions to cations, so they compare only between sites with like neighbours, and to about 0.03 electron. In our tests such counts followed large changes of a gradient, but not always those of about 10%.", "The remaining notes are on the crystal's structure and ground state.", "The magnetic order is undecided, since the lowest states are too close to rank with confidence. The spins lie 7.1 Å or more apart and hardly couple, so they would be paramagnetic at all but the lowest temperatures.", "The gap depends on the order: in r²SCAN+U+rVV10 and on the same k-points, another state, with opposed spins and no net moment, has a gap that is 0.21 eV wider.", "The electrons with a U may settle in several states, and this is the lowest that a search found in this cell.", "The gap in r²SCAN+U+rVV10 may be too narrow, but a U on Mo or W can also open a gap in a crystal that is really a metal."]}, "run_times": {"this_property": ["r²SCAN+U+rVV10 single point with electric field gradients (18 atoms, 108 k-points, spin-polarised): 36 s on 16 vCPUs (Intel Xeon).", "r²SCAN+U+rVV10 single point (18 atoms, 108 k-points, spin-polarised): 53 s on 16 vCPUs (Intel Xeon).", "Together these used 24 vCPU-minutes."]}}